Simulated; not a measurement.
{"formula": "La3NSe3", "space_group": "C2/m", "property": "band gap", "method": {"name": "HSE06, without phonons or spin–orbit coupling, but for the values that name the coupling", "program": "dft", "known_error": "In our tests on 150 semiconductors to which it gave 1 to 4 eV, HSE06 missed the measured gap by 0.3 eV on average, and was up to about 1 eV too narrow in ionic ones."}, "notes": ["HSE06's band edges were sought on its k-mesh, at points where the ground state's bands lie at or near their edges, and where its own levels pointed to a narrower gap. So a place that symmetry doesn't fix is usually taken from those bands, and is only rough.", "Coordinates of k are in the reciprocal axes of the conventional cell."], "caution": "The crystal's structure or ground state is in some doubt; see the notes after the results.", "values": {"band_gap_eV": 2.23, "gap_type": "indirect", "valence_top_at": "zone-boundary point k = (0, 0, 0.5)", "conduction_bottom_at": "near k = (0, 0.87, 0)", "least_direct_gap_eV": 2.38, "least_direct_gap_at": "near k = (0, 0.87, 0)", "band_gap_with_spin_orbit_eV": 2.22}, "structure": {"cell": {"a": 8.325, "b": 12.501, "c": 7.45, "beta": 100.78}, "sites": [["La", "4i", 0.1043, 0, 0.3189], ["La", "8j", 0.1936, 0.3507, 0.2241], ["N", "4i", 0.179, 0, 0.6478], ["Se", "4g", 0, 0.1651, 0], ["Se", "4h", 0, 0.2426, 0.5], ["Se", "4i", 0.3933, 0, 0.1544]], "relaxed_in": "r²SCAN+rVV10", "starting_structure": "a calculated one from the Alexandria database"}, "ground_state": {"method": "r²SCAN+rVV10", "program": "dft", "energy_above_hull_meV_per_atom": 65, "band_gap_eV": 1.77, "magnetic_order": "none"}, "notes_on_the_results": {"notes": ["The gap with spin–orbit coupling is HSE06's, less the 0.01 eV that the coupling takes from the gap in r²SCAN on this structure.", "The remaining notes are on the crystal's structure and ground state.", "The crystal lies 65 meV per atom above another structure of this formula, one built by analogy with a form of Pr₃NSe₃, in space group Pnma."]}, "run_times": {"this_property": ["HSE06 single point with band energies (14 atoms, 3×3×3 k-mesh, bands at 9 k-points): 33 s on 16 vCPUs (AMD EPYC).", "r²SCAN single point (14 atoms, 3×3×3 k-mesh): 17 s on 4 vCPUs (AMD EPYC).", "r²SCAN single point (14 atoms, 5×5×5 k-mesh): 12 s on 16 vCPUs (AMD EPYC).", "r²SCAN single point with band energies, 2 runs (14 atoms, 3×3×3 k-mesh): 12 s (bands at 38 k-points) and 15 s (bands at 77 k-points) on 16 vCPUs (AMD EPYC).", "r²SCAN single point with band energies (14 atoms, 3×3×3 k-mesh, bands at 10 k-points): 20 s on 4 vCPUs (AMD EPYC).", "r²SCAN+SOC single point with band energies (14 atoms, 3×3×3 k-mesh, with a search for the band edges over many further k-points): 24 s on 16 vCPUs (AMD EPYC).", "Together these used 28 vCPU-minutes.", "Of these, the runs added for a study of the band edges with spin–orbit coupling (methods run: r²SCAN, r²SCAN+SOC) used 19 vCPU-minutes.", "A calculation may also rest on runs that weren't added for it."]}}